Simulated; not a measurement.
{"formula": "Ag2W2O7", "space_group": "P-1", "property": "point defect", "of": {"defect": "Sr on Ag's site", "site": ["Ag", "2i", 0.2237, 0.835, 0.539]}, "method": {"name": "r²SCAN supercell at one k-point, searched from several starting structures in PBEsol, corrected for its size, and set against HSE06's band edges", "program": "VASP 6.6.1, with our DFT code for the band edges and the permittivity, and pydefect 0.10.1 for the correction"}, "notes": ["Charges from +1 to −1 were calculated, in a supercell of 88 atoms whose images lie 10.1 Å apart. There, at one mean-value k-point, away from Γ, VASP relaxed eleven defect structures with PBEsol, and then, with r²SCAN, the best at each charge that the defect held. A relaxation stops, often at its first step in the second functional, once it is predicted to gain under 4 meV more in the first or 8 meV in the second, and that gain is counted. One that runs out of steps may have up to 50 meV left. The size correction (after Kumagai and Oba) uses a static permittivity of 10 to 21 by axis. Of two sites it is on the one that is lowest at a charge of +1, by 0.07 eV in PBEsol. Its other charges were started only there, and on another site its levels may differ.", "Only the nearest neighbours are listed, so longer bonds may be left out. In such a compound of W, HSE06's gap may be too wide as well as too narrow, and the levels' depths err with it. The edges' error also passes into the formation energies of charged states, and of those with a shallow or localised carrier.", "The remaining notes are on the crystal's structure and ground state.", "r²SCAN puts Cu's and Ag's filled d levels too high, so such a compound's gap is typically 0.8 to 1.5 eV too narrow, and can close."], "caution": "Some of these results are doubtful; see the notes after them.", "values": {"host_band_gap_eV": 2.86, "stable_charges": [1, 0], "further_charges_may_be_stable": true, "transition_levels": [{"charges": "+1/0", "above_valence_band_eV": null, "below_conduction_band_eV": null}], "formation_energy_with_fermi_level_at_valence_band_top_eV": {"+1": -0.07, "0": null}, "formation_energy_with_fermi_level_in_mid_gap_eV": 1.36, "growth_for_these_energies": {"chemical_potentials_from_elements_at_0_K_eV": {"Sr": -7.39, "Ag": 0.0}, "in_equilibrium_with": ["elemental Ag", "solid WO₃ from the Materials Project", "solid SrWO₄ from the Materials Project"]}, "unpaired_electrons": {"+1": 0, "0": 1}}, "structure": {"cell": {"a": 6.014, "b": 7.084, "c": 7.605, "alpha": 72.55, "beta": 85.53, "gamma": 76.52}, "sites": [["Ag", "2i", 0.2212, 0.2132, 0.2452], ["Ag", "2i", 0.2237, 0.835, 0.539], ["W", "2i", 0.2321, 0.2465, 0.7239], ["W", "2i", 0.2254, 0.7906, 0.046], ["O", "2i", 0.0733, 0.7865, 0.2954], ["O", "2i", 0.1075, 0.1426, 1.0018], ["O", "2i", 0.1654, 0.5052, 0.6983], ["O", "2i", 0.2771, 0.5361, 0.0686], ["O", "2i", 0.2987, 0.9016, 0.8046], ["O", "2i", 0.3424, 0.2271, 0.5051], ["O", "2i", 0.482, 0.816, 0.1536]], "relaxed_in": "r²SCAN", "starting_structure": "a measured one from the Crystallography Open Database"}, "ground_state": {"method": "r²SCAN", "program": "our DFT code", "energy_above_hull_meV_per_atom": 0, "magnetic_order": "none"}, "notes_on_the_results": {"notes": ["Aligned by the mean electrostatic potential, HSE06's valence-band top lies 0.75 eV below r²SCAN's, and its conduction-band bottom 0.37 eV above r²SCAN's, whose gap is 1.74 eV with the supercell's settings. These values leave out spin–orbit coupling, which narrows the ground state's gap by 0.03 eV. Unless it is said below, a deep level stays put while those edges move, so its depth changes by that edge's shift.", "It isn't known whether the defect can turn negative.", "At a charge of +1, it has 6 O at 2.40 to 2.80 Å, where Ag had 4 O at 2.27 to 2.56 Å, and lies 0.4 Å off the site. At a charge of 0 the defect has the localised electron. It is shared by two W, which close from 3.15 to 3.01 Å and hold 29% and 18% of its orbital.", "By these energies the crystal can't form from O₂ at 1000 K and 1 bar (−1.10 eV for O), so the growth that needs the least of that gas is taken, whether or not it is the best.", "The following capture's numbers are only for information, and aren't settled, since the energy of one of its two charges isn't. At a charge of 0 the defect can capture a hole from the valence-band top, which frees 2.64 eV. The atoms then move, by 3.1 amu^½ Å in mass-weighted distance, and give 0.50 eV to phonons, so the emission peaks at 2.14 eV. Of that relaxation, 0.19 eV is the correction for the cell's size, mostly for the ions' polarisation beyond it. The motion and its forces are only those within the cell. By the forces that set off that motion, the phonons' mean energy is 65 meV, and so the Huang–Rhys factor is 7.7. That makes the band 0.42 eV wide at half its height in the cold, and 0.46 eV at 300 K. The two states' parabolas cross 2.3 eV up, which is the classical barrier to capture without light. Any error in HSE06's gap passes into these energies.", "At a charge of −1 the extra electrons spread widely from each of the search's usual starting structures that settled in PBEsol, whose conduction band lies too low. So four distorted starting structures were relaxed again at a k-point where that band lies 0.27 eV higher. None gave a settled structure with those electrons localised in the gap. A DX centre isn't ruled out.", "At a charge of 0 the electron is loosely trapped. In our tests such ones came out up to 1.1 eV deeper than in HSE06, so that charge's energy and levels aren't settled.", "These numbers aren't settled, and are only for information. With the Fermi level at the valence-band top, the formation energy came out at 2.56 eV at a charge of 0. A localised carrier's energy is from an orbital of the distorted cell without it, and moves with its band edge from r²SCAN to HSE06. Counted from the valence-band top, the runs put the level (+1/0) at 2.64 eV.", "With the Fermi level less than 0.07 eV above the valence-band top its energy is below zero, so it would form until it had pushed the Fermi level back.", "The remaining notes are on the crystal's structure and ground state.", "The crystal's relaxation moved far from the starting structure."], "on_the_method": {"known_error": "Twenty donors' levels were 0.15 eV from measured ones on average, but the seven deeper than 0.1 eV were 0.4 off and the worst 1.4; formation energies were 0.5 eV off for Schottky and Frenkel pairs, nearly all in halides, and a like calculation of neutral oxygen vacancies was 0.8 eV off."}}, "run_times": {"this_property": ["Our DFT code, r²SCAN single point (22 atoms, 36 k-points): 13 s on 4 vCPUs (Intel Xeon 6975P-C).", "Our DFT code, HSE06 single point with band energies (22 atoms, 36 k-points, bands at 1 k-point): 2.8 min on 16 vCPUs (AMD EPYC).", "Our DFT code, r²SCAN single point with band energies (22 atoms, 72 k-points, bands at 4 k-points): 19 s on 4 vCPUs (AMD EPYC 9R45).", "Our DFT code, r²SCAN DFPT Γ-point phonons, permittivity and Born charges with their ground state (22 atoms, 60 k-points, further k-points of its own for the field's response): 10 s on one H100 GPU.", "pydefect, finite-size charge corrections, 13 runs: 2 to 5 s each on 4 vCPUs, summing to 33 s.", "Its runs, timed or not, include those on the perfect crystal, and any on an element, but not those behind its hull of competing phases."]}}